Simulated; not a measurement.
{"formula": "Au8Zn2Si", "space_group": "Immm", "property": "Bader charges", "method": {"name": "r²SCAN, with Bader's analysis of the density", "program": "our DFT code", "known_error": "In our tests on over 100 crystals, our DFT code's and VASP's mean charges of an element differed by 0.01 e in the median, and by about 0.3 e at most, in perchlorates, where our DFT code's match a calculation with all the electrons."}, "notes": ["Sites are numbered by element in the order of the structure's list, and are given only where an element's atoms differ by 0.05 e or more.", "A Bader charge is not an oxidation state: in a salt it's usually smaller, and in an alloy it also counts how the atoms share the space.", "Our own script averages the atoms' charges, and gives any maximum of the density on a bond between two like atoms of a non-metal or metalloid to those atoms.", "Electrons between the atoms, as in an electride, count as an atom's unless the density has a maximum there.", "The values leave out spin–orbit coupling."], "values": {"mean_charges_e": {"Au": -0.32, "Zn": 0.71, "Si": 1.11}, "charges_of_unlike_sites_e": {"Au1": -0.26, "Au2": -0.23, "Au3": -0.39}, "mean_basin_volumes_Å3": {"Au": 19.3, "Zn": 11.5, "Si": 10.2}}, "structure": {"cell": {"a": 4.401, "b": 6.126, "c": 13.93}, "sites": [["Au", "4g", 0, 0.2545, 0], ["Au", "4i", 0, 0, 0.196], ["Au", "8l", 0, 0.2356, 0.3673], ["Zn", "4j", 0.5, 0, 0.3213], ["Si", "2b", 0, 0.5, 0.5]], "relaxed_in": "r²SCAN", "starting_structure": "a calculated one from the Alexandria database"}, "ground_state": {"method": "r²SCAN", "program": "our DFT code", "energy_above_hull_meV_per_atom": 42, "magnetic_order": "none"}, "notes_on_the_results": {"notes": ["The remaining notes are on the crystal's structure and ground state.", "The crystal's relaxation began in space group C2/m with 11 atoms in the primitive cell, and ended within 0.03 Å of the higher symmetry of space group Immm."]}, "run_times": {"this_property": ["Our DFT code, r²SCAN single point with Bader charges (11 atoms, 480 k-points): 21 s on 16 vCPUs (AMD EPYC)."]}}